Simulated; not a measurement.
{"series": "Ions by the loss of F from GeHₙF, in the gas", "what_changes": "the number of H ligands, n", "about": "These values are gathered from the members' own records, and the series may have further members that aren't given here. A pair of members is compared in the methods that have both. The methods disagree on it if two put it in opposite orders, each by more than any stated margin, and it's otherwise too close to tell if one is within that margin. Signs are counted likewise. A percentage is null where the mean size is within the margin. Agreement between methods doesn't show that they're right.", "quantities": [{"quantity": "the threshold at 0 K of dissociative attachment, with the electron on what is lost, in eV", "methods_and_checks": ["A threshold is the least energy that an electron has to bring for the parts at rest, with no barrier or resonance calculated, and a negative one means that the step gives out energy. Single points in PySCF, in a triple-zeta basis with diffuse functions (quadruple zeta for CCSD(T)), on ωB97X-D3(BJ) structures, with a shared spin–orbit shift and, unless the value is vertical, zero-point energy. A member may never have been made. Each ion has the lowest form that any start reached. Other isomers weren't searched for, and may lie lower. Thresholds of attachment aren't checked against measurements."], "members": [{"member": "e⁻ + GeF → Ge + F⁻", "note": "One determinant may give only part of the spin–orbit lowering of the free Ge, so thresholds that produce it may be too high.", "ωB97M-V": 1.94, "PBE0-D3(BJ)": 1.96, "r²SCAN-D4": 2.04, "B2GP-PLYP-D3(BJ)": 1.91, "CCSD(T)": 1.89}, {"member": "e⁻ + GeHF → GeH + F⁻", "ωB97M-V": 1.94, "PBE0-D3(BJ)": 1.93, "r²SCAN-D4": 1.99, "B2GP-PLYP-D3(BJ)": 1.91, "CCSD(T)": 1.94}, {"member": "e⁻ + GeH2F → GeH2 + F⁻", "ωB97M-V": 0.81, "PBE0-D3(BJ)": 0.98, "r²SCAN-D4": 1.13, "B2GP-PLYP-D3(BJ)": 0.89, "CCSD(T)": 0.85}, {"member": "e⁻ + GeH3F → GeH3 + F⁻", "ωB97M-V": 1.99, "PBE0-D3(BJ)": 1.97, "r²SCAN-D4": 1.97, "B2GP-PLYP-D3(BJ)": 2.0, "CCSD(T)": 2.04}], "agreement": {"margin": 0.05, "all methods": {"on_each_member's_sign": {"agree": 4, "disagree": 0}, "on_each_pair's_order": {"agree": 3, "disagree": 1, "too_close_to_tell": 2}}, "PBE0-D3(BJ) against ωB97M-V": {"on_each_member's_sign": {"agree": 4, "disagree": 0}, "on_each_pair's_order": {"agree": 3, "disagree": 0, "too_close_to_tell": 3}, "mean_difference": 0.04, "mean_absolute_difference_as_percent_of_the_mean_size": 3.3, "mean_absolute_difference_in_changes_between_members_as_percent_of_their_mean_size": 16.9}, "r²SCAN-D4 against ωB97M-V": {"on_each_member's_sign": {"agree": 4, "disagree": 0}, "on_each_pair's_order": {"agree": 3, "disagree": 0, "too_close_to_tell": 3}, "mean_difference": 0.112, "mean_absolute_difference_as_percent_of_the_mean_size": 7.3, "mean_absolute_difference_in_changes_between_members_as_percent_of_their_mean_size": 30.2}, "B2GP-PLYP-D3(BJ) against ωB97M-V": {"on_each_member's_sign": {"agree": 4, "disagree": 0}, "on_each_pair's_order": {"agree": 3, "disagree": 0, "too_close_to_tell": 3}, "mean_difference": 0.0075, "mean_absolute_difference_as_percent_of_the_mean_size": 2.2, "mean_absolute_difference_in_changes_between_members_as_percent_of_their_mean_size": 10.5}, "CCSD(T) against ωB97M-V": {"on_each_member's_sign": {"agree": 4, "disagree": 0}, "on_each_pair's_order": {"agree": 3, "disagree": 0, "too_close_to_tell": 3}, "mean_difference": 0.01, "mean_absolute_difference_as_percent_of_the_mean_size": 2.1, "mean_absolute_difference_in_changes_between_members_as_percent_of_their_mean_size": 9.6}}}, {"quantity": "the threshold at 0 K of dissociative ionisation, in eV", "methods_and_checks": ["A threshold is the least energy that an electron has to bring for the parts at rest, with no barrier or resonance calculated, and a negative one means that the step gives out energy. Single points in PySCF, in a triple-zeta basis with diffuse functions (quadruple zeta for CCSD(T)), on ωB97X-D3(BJ) structures, with a shared spin–orbit shift and, unless the value is vertical, zero-point energy. A member may never have been made. Each ion has the lowest form that any start reached. Other isomers weren't searched for, and may lie lower. The check that follows covers only the members that are marked as within it. On 16 measured thresholds of dissociative ionisation (of halomethanes, three hydrides and three carbonyls), ωB97M-V is off by a mean of 0.25 eV (2.1%), which passes the limit of 3% that was set beforehand, as do its trends."], "members": [{"member": "e⁻ + GeF → Ge⁺ + F + 2 e⁻", "ωB97M-V": 12.93, "PBE0-D3(BJ)": 13.0, "r²SCAN-D4": 13.28, "B2GP-PLYP-D3(BJ)": 12.98, "CCSD(T)": 13.03}, {"member": "e⁻ + GeHF → GeH⁺ + F + 2 e⁻", "ωB97M-V": 12.96, "PBE0-D3(BJ)": 12.99, "r²SCAN-D4": 13.27, "B2GP-PLYP-D3(BJ)": 13.0, "CCSD(T)": 13.05}, {"member": "e⁻ + GeH2F → GeH2⁺ (as loosely held pieces) + F + 2 e⁻", "note": "GeH2⁺ has 2 stretched or broken Ge–H bonds (2.19 Å) and 1 new H–H contact at a bonding distance (0.77 Å). Without the long bonds, its pieces are Ge (Hirshfeld charge +0.82) and H2 (Hirshfeld charge +0.18). So this value isn't comparable with an intact ion's.", "ωB97M-V": 12.88, "PBE0-D3(BJ)": 13.0, "r²SCAN-D4": 13.32, "B2GP-PLYP-D3(BJ)": 12.98, "CCSD(T)": 13.08}, {"member": "e⁻ + GeH3F → GeH3⁺ + F + 2 e⁻", "ωB97M-V": 13.22, "PBE0-D3(BJ)": 13.2, "r²SCAN-D4": 13.41, "B2GP-PLYP-D3(BJ)": 13.26, "CCSD(T)": 13.35}], "agreement": {"margin": 0.05, "all methods": {"on_each_member's_sign": {"agree": 4, "disagree": 0}, "on_each_pair's_order": {"agree": 3, "disagree": 0, "too_close_to_tell": 3}}, "PBE0-D3(BJ) against ωB97M-V": {"on_each_member's_sign": {"agree": 4, "disagree": 0}, "on_each_pair's_order": {"agree": 3, "disagree": 0, "too_close_to_tell": 3}, "mean_difference": 0.05, "mean_absolute_difference_as_percent_of_the_mean_size": 0.5, "mean_absolute_difference_in_changes_between_members_as_percent_of_their_mean_size": 43.8}, "r²SCAN-D4 against ωB97M-V": {"on_each_member's_sign": {"agree": 4, "disagree": 0}, "on_each_pair's_order": {"agree": 3, "disagree": 0, "too_close_to_tell": 3}, "mean_difference": 0.322, "mean_absolute_difference_as_percent_of_the_mean_size": 2.5, "mean_absolute_difference_in_changes_between_members_as_percent_of_their_mean_size": 75.2}, "B2GP-PLYP-D3(BJ) against ωB97M-V": {"on_each_member's_sign": {"agree": 4, "disagree": 0}, "on_each_pair's_order": {"agree": 3, "disagree": 0, "too_close_to_tell": 3}, "mean_difference": 0.0575, "mean_absolute_difference_as_percent_of_the_mean_size": 0.4, "mean_absolute_difference_in_changes_between_members_as_percent_of_their_mean_size": 18.1}, "CCSD(T) against ωB97M-V": {"on_each_member's_sign": {"agree": 4, "disagree": 0}, "on_each_pair's_order": {"agree": 3, "disagree": 0, "too_close_to_tell": 3}, "mean_difference": 0.13, "mean_absolute_difference_as_percent_of_the_mean_size": 1.0, "mean_absolute_difference_in_changes_between_members_as_percent_of_their_mean_size": 34.3}}}, {"quantity": "the threshold at 0 K of dissociative attachment, with the electron on what remains, in eV", "methods_and_checks": ["A threshold is the least energy that an electron has to bring for the parts at rest, with no barrier or resonance calculated, and a negative one means that the step gives out energy. Single points in PySCF, in a triple-zeta basis with diffuse functions (quadruple zeta for CCSD(T)), on ωB97X-D3(BJ) structures, with a shared spin–orbit shift and, unless the value is vertical, zero-point energy. A member may never have been made. Each ion has the lowest form that any start reached. Other isomers weren't searched for, and may lie lower. Thresholds of attachment aren't checked against measurements."], "members": [{"member": "e⁻ + GeF → Ge⁻ + F", "ωB97M-V": 4.12, "PBE0-D3(BJ)": 3.86, "r²SCAN-D4": 3.89, "B2GP-PLYP-D3(BJ)": 4.1, "CCSD(T)": 3.96}, {"member": "e⁻ + GeHF → GeH⁻ + F", "ωB97M-V": 4.22, "PBE0-D3(BJ)": 3.93, "r²SCAN-D4": 3.93, "B2GP-PLYP-D3(BJ)": 4.19, "CCSD(T)": 4.12}, {"member": "e⁻ + GeH2F → GeH2⁻ + F", "ωB97M-V": 3.13, "PBE0-D3(BJ)": 3.04, "r²SCAN-D4": 3.12, "B2GP-PLYP-D3(BJ)": 3.21, "CCSD(T)": 3.13}, {"member": "e⁻ + GeH3F → GeH3⁻ + F", "ωB97M-V": 3.69, "PBE0-D3(BJ)": 3.62, "r²SCAN-D4": 3.68, "B2GP-PLYP-D3(BJ)": 3.83, "CCSD(T)": 3.77}], "agreement": {"margin": 0.05, "all methods": {"on_each_member's_sign": {"agree": 4, "disagree": 0}, "on_each_pair's_order": {"agree": 5, "disagree": 0, "too_close_to_tell": 1}}, "PBE0-D3(BJ) against ωB97M-V": {"on_each_member's_sign": {"agree": 4, "disagree": 0}, "on_each_pair's_order": {"agree": 6, "disagree": 0}, "mean_difference": -0.177, "mean_absolute_difference_as_percent_of_the_mean_size": 4.7, "mean_absolute_difference_in_changes_between_members_as_percent_of_their_mean_size": 22.4}, "r²SCAN-D4 against ωB97M-V": {"on_each_member's_sign": {"agree": 4, "disagree": 0}, "on_each_pair's_order": {"agree": 5, "disagree": 0, "too_close_to_tell": 1}, "mean_difference": -0.135, "mean_absolute_difference_as_percent_of_the_mean_size": 3.6, "mean_absolute_difference_in_changes_between_members_as_percent_of_their_mean_size": 28.6}, "B2GP-PLYP-D3(BJ) against ωB97M-V": {"on_each_member's_sign": {"agree": 4, "disagree": 0}, "on_each_pair's_order": {"agree": 6, "disagree": 0}, "mean_difference": 0.0425, "mean_absolute_difference_as_percent_of_the_mean_size": 1.8, "mean_absolute_difference_in_changes_between_members_as_percent_of_their_mean_size": 16.5}, "CCSD(T) against ωB97M-V": {"on_each_member's_sign": {"agree": 4, "disagree": 0}, "on_each_pair's_order": {"agree": 6, "disagree": 0}, "mean_difference": -0.045, "mean_absolute_difference_as_percent_of_the_mean_size": 2.2, "mean_absolute_difference_in_changes_between_members_as_percent_of_their_mean_size": 22.2}}}]}